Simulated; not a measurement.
{"formula": "La2Ni4P3", "space_group": "I-4m2", "property": "optical response and colour of a metal", "method": {"name": "r²SCAN", "program": "dft", "known_error": "In our tests on 21 metals, its reflectance near 633 nm missed the measured one by 4 percentage points in the median, but by 19 to 28 in copper, TiN and AuAl₂, and in an earlier test by 38 in VN."}, "notes": ["The spectrum is that of independent particles, without local fields or spin–orbit coupling. The free electrons' damping isn't calculated, but taken as 0.1 eV. The transitions between bands are smeared by 0.1 eV, and their lifetimes, which would smooth peaks and dips, are left out.", "A reflectance is a flat surface's at normal incidence, and the colour is that of its mirror reflection in daylight. They and ε are means over polarisations. The film is free-standing and has that mean ε, and the sunlight is AM1.5G. The sphere is far smaller than the wavelength, and a value for a range is a mean over photon energy. The dip is the lowest clear local minimum from 390 to 750 nm, and its place is only rough.", "r²SCAN misplaces the f levels of La, so the transitions from or to them are unreliable.", "The lowest plasmon is taken as the first energy at which ε₁ rises through zero with an ε₂ under 2, or under 5 if that zero is sharp. The strongest peak of energy loss can lie far higher. Over 8 eV ε₁ often grazes zero, so the plasmon can be many eV wide, and another zero could have counted. Its energy hasn't been tested against measurement."], "values": {"unscreened_plasma_energy_of_free_electrons_eV": 2.44, "least_unscreened_plasma_energy_over_polarisations_eV": 1.44, "polarisation_of_plasmon_and_onset": "across c", "lowest_plasmon_eV": 15.4, "interband_onset_eV": null, "reflectance_percent": {"450 nm": 41, "550 nm": 46, "633 nm": 48, "650 nm": 49}, "permittivity_at_633_nm": {"ε1": 3.5, "ε2": 18}, "dip_in_reflectance": {"wavelength_nm": 440, "reflectance_percent": 40}, "interband_ε2": {"0.5 eV": 16, "0.75 eV": 27, "1 eV": 32, "1.25 eV": 29, "1.5 eV": 20, "2 eV": 17, "3 eV": 13, "5 eV": 8.6}, "colour_CIELAB": {"L*": 74, "a*": 0, "b*": 5, "C*": 5}, "sunlight_absorbed_by_an_opaque_piece_percent": 50, "daylight_through_a_10_nm_film_percent": 29, "width_of_hyperbolic_range_eV": 0.01, "absorption_of_a_small_sphere_in_water_um2_per_um3": {"400 to 700 nm": 15, "700 to 1350 nm": 5.4}, "mean_interband_ε2_from_800_to_2500_nm": 27}, "structure": {"cell": {"a": 3.981, "c": 18.55}, "sites": [["La", "4e", 0, 0, 0.1295], ["Ni", "4e", 0, 0, 0.3046], ["Ni", "4f", 0, 0.5, 0.5005], ["P", "2c", 0, 0.5, 0.25], ["P", "4e", 0, 0, 0.4299]], "relaxed_in": "r²SCAN", "starting_structure": "a guess, made by putting other elements into a known structure and scaling its cell"}, "ground_state": {"method": "r²SCAN", "program": "dft", "energy_above_hull_meV_per_atom": 61, "magnetic_order": "none"}, "notes_on_the_results": {"notes": ["The free electrons' plasma energy is 2.44 eV (2.8 across c and 1.4 along c). The plasmon is given for light polarised across c, where the crystal conducts best. That polarisation's ε₁ first rises through zero at 0.42 eV, but with an ε₂ of 23 that is too damped to count as a plasmon. The lowest zero that is sharp, or has little loss, is the plasmon at 15.40 eV.", "Up to 8 eV, the mean ε₂ of the transitions between bands has a local peak of 33 at 1.1 eV. For light polarised across c, the ε₂ of the transitions between bands is already over 1 at 0.3 eV, the lowest energy that is looked at, so no onset is given. A clear window, in which it stays under 1 just above the plasmon, is looked for only where the plasmon lies under 5 eV.", "At 633 nm, depending on the polarisation, it reflects 46% across c and 53% along c, a contrast of 8 points by the unrounded values.", "The absorption of a small sphere of it in water has no strong, clear peak between 0.5 and 5 eV, but rises to 48 μm² per μm³ by 5 eV. The sphere's plasmon needs ε₁ near −3.5 and a small ε₂.", "From 6.00 eV to 6.73 eV, ε₁ is negative for one polarisation and positive for another, and that is the widest of several such stretches. But to count as hyperbolic it has to be larger in size than ε₂ in both, and no such range is 0.05 eV wide. Within that stretch it comes nearest at 6.24 eV, where ε is 2.2 + 7.4i across c and −2.5 + 8.0i along c."]}, "run_times": {"this_property": ["r²SCAN single point with independent-particle optics (9 atoms, 512 k-points, 146 bands, k·p interpolation between the k-points): 2.0 min on 4 vCPUs (AMD EPYC)."]}}